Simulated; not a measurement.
{"formula": "KSO3Cl", "space_group": "Pnma", "property": "refractive index and optical absorption", "method": {"name": "r²SCAN by independent particles, moved to HSE06's gap, without excitons, local fields, phonons or spin–orbit coupling", "program": "dft", "known_error": "In our tests on 54 crystals with direct gaps over 1.2 eV, it missed the refractive index measured below the gap by 3% on average, while Abbe numbers were about a quarter too high, and absorption near the edge was often only half the measured."}, "notes": ["The onsets share the error of HSE06's gap. In our tests on 19 crystals other than halides to which it gave over 6 eV, HSE06 missed the measured gap, mostly an edge of absorption, by 0.65 eV on average, and was usually too narrow.", "The remaining notes are on the crystal's structure and ground state.", "The gap in r²SCAN is typically 20 to 30% too narrow, by our tests."], "values": {"refractive_index_at_long_wavelengths": 1.61, "electronic_permittivity": 2.58, "refractive_index_at_589_nm": 1.62, "refractive_index_at_589_nm_by_polarisation": {"along a": 1.66, "along b": 1.58, "along c": 1.63}, "birefringence_at_long_wavelengths": 0.075, "birefringence_at_589_nm": 0.083, "abbe_number": 54, "onset_of_direct_absorption_at_1_per_μm_eV": 6.41, "onset_above_band_gap_eV": 0.33, "onset_of_direct_absorption_at_10_per_μm_eV": 6.86, "direct_absorption_at_589_nm_per_μm": 0, "efficiency_of_an_ideal_solar_cell_0.5_μm_thick_by_direct_absorption_percent": 0.0}, "structure": {"cell": {"a": 8.935, "b": 6.131, "c": 7.896}, "sites": [["K", "4c", 0.1709, 0.25, 0.1212], ["S", "4c", 0.0361, 0.25, 0.699], ["Cl", "4c", 0.2238, 0.25, 0.5315], ["O", "4c", 0.4109, 0.25, 0.9151], ["O", "8d", 0.0593, 0.0514, 0.795]], "relaxed_in": "r²SCAN", "starting_structure": "a guess, made by putting other elements into another crystal's structure, and relaxing or resizing it with learned potentials"}, "ground_state": {"method": "r²SCAN", "program": "dft", "energy_above_hull_meV_per_atom": 0, "magnetic_order": "none"}, "notes_on_the_results": {"notes": ["Every transition is moved up by 1.23 eV, which makes the least direct gap 6.09 eV, as in HSE06. That is also its band gap, to within 0.02 eV.", "The transition across r²SCAN's least direct gap, at Γ, is forbidden or nearly so: its Kane energy 2|p|²/m is under 0.01 eV. The first transition at that point whose mean Kane energy is 1 eV or more lies 1.27 eV higher.", "Direct absorption that is under 1 per μm, but can still matter in a thick piece, begins at the least direct gap of 6.09 eV.", "Some polarisation reaches 1 per μm at 6.40 eV, and at 6.61 eV all of them do, a spread of 0.22 eV. By axis, it is first reached at 6.40 eV along a, 6.61 eV along b and 6.40 eV along c.", "Up to 13 eV, the mean ε₂, smoothed by 0.1 eV, has 5 peaks, of which the lowest in energy and the most prominent are 1.1 at 7.1 eV, 5.7 at 8.0 eV, 3.8 at 11.2 eV and 3.9 at 11.8 eV."]}, "run_times": {"this_property": ["HSE06 single point with band energies (24 atoms, 3×3×3 k-mesh, bands at 7 k-points): 30 s on 16 vCPUs (Intel Xeon).", "r²SCAN single point with independent-particle optics (24 atoms, 54 k-points, 166 bands, k·p interpolation between the k-points): 2.0 min on 4 vCPUs (Intel Xeon).", "r²SCAN single point with independent-particle optics (24 atoms, 54 k-points, 1 k-point for the optics, 52 empty bands): 44 s on 4 vCPUs (Intel Xeon).", "Together these used 19 vCPU-minutes."]}}